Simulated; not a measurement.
{"formula": "La3Si6N11", "space_group": "P4bm", "property": "surface energy and band edges", "of": {"face": "(1 1 0)", "termination": "half a plane of La, with 2 N at 0.71 Å beneath it as cut"}, "method": {"name": "r²SCAN on a slab, with HSE06 for the band edges that are marked so", "program": "dft", "known_error": "In our tests on ten faces, ionisation energies were on average 0.4 eV off in HSE06 and 0.8 in r²SCAN, and up to 1.1 and 1.7 too low (MgO), and seven faces' affinities 0.3 and 0.4 eV off on average, and up to 0.9 and 1.2; the surface energy is untested."}, "notes": ["The band edges are the crystal's own, and leave out the face's states in the gap.", "The cut leaves half of one plane on each side, and a face that ends in a whole plane can have very different values.", "The cut breaks 20.0 La–N (2.64 to 2.83 Å) and 5.7 Si–N (1.74 Å) bonds per nm², for the two new faces together.", "The slab is bare and stoichiometric. A learned potential (PET-OMat) chose its cut and starting positions, from which r²SCAN relaxed it, with its middle held. A reconstruction may have been missed.", "The remaining notes are on the crystal's structure and ground state.", "The gap in r²SCAN is typically 20 to 30% too narrow, by our tests."], "caution": "Some of these results are doubtful; see the notes after them.", "values": {"surface_energy_J_per_m2": 2.15, "ionisation_energy_eV": 3.46, "electron_affinity_eV": 0.02, "ionisation_energy_hse06_eV": 3.85, "electron_affinity_hse06_eV": -0.44, "gap_at_face_eV": 1.5, "filled_surface_states_above_valence_top_eV": 0.41, "empty_surface_states_below_conduction_bottom_eV": 1.53, "tensile_surface_stress_averaged_over_directions_N_per_m": -0.6, "outer_atoms_move_out_from_slab_middle_A": {"La": -0.22}}, "structure": {"cell": {"a": 10.197, "c": 4.85}, "sites": [["La", "2a", 0, 0, 0], ["La", "4c", 0.181, 0.681, 0.0132], ["Si", "4c", 0.3833, 0.8833, 0.0442], ["Si", "8d", 0.0783, 0.2094, 0.5344], ["N", "2b", 0.5, 0, 0.0696], ["N", "4c", 0.3463, 0.8463, 0.6981], ["N", "8d", 0.0744, 0.233, 0.1817], ["N", "8d", 0.0799, 0.822, 0.6406]], "relaxed_in": "r²SCAN", "starting_structure": "a measured one from the Crystallography Open Database", "slab": {"atoms": 120, "thickness_A": 21.6, "surface_cell": {"a": 4.85, "b": 14.42, "gamma": 90.0}}}, "ground_state": {"method": "r²SCAN", "program": "dft", "energy_above_hull_meV_per_atom": 0, "magnetic_order": "none"}, "notes_on_the_results": {"notes": ["The face's states suggest that broken Si–N bonds are left dangling, and a face that rebonds can have a far lower energy and other band edges."]}, "run_times": {"this_property": ["The learned potential PET-OMat, first guess at the structure, which DFT may not use (40 atoms): 8 s on 4 vCPUs (Intel Xeon).", "The learned potential PET-OMat, screening and relaxations of candidate slabs, 4 runs: from 1.7 min (at most 128 atoms, 1 face) to 7.1 min (at most 128 atoms, 7 faces) on 16 vCPUs, summing to 17 min.", "r²SCAN single point, 19 runs: from 14 s (80 atoms, 3 k-points, cell with vacuum) to 8.9 min (200 atoms, 25 k-points, cell with vacuum) on 16 vCPUs, summing to 34 min.", "r²SCAN single point, 3 runs (40 atoms): from 31 s (30 k-points) to 36 s (24 k-points) on 4 vCPUs (Intel Xeon), summing to 1.7 min.", "r²SCAN relaxation in a fixed cell, 8 runs (cell with vacuum): from 44 s (80 atoms, 8 k-points, 6 steps) to 4.7 min (200 atoms, 4 k-points, 6 steps) on 16 vCPUs (Intel Xeon), summing to 16 min.", "r²SCAN single point with band energies, 4 runs (cell with vacuum): from 3.8 min (120 atoms, 10 k-points, bands at 22 k-points) to 9.1 min (200 atoms, 4 k-points, bands at 10 k-points) on 16 vCPUs, summing to 21 min.", "r²SCAN single point with band energies (40 atoms, 12 k-points, bands at 1 k-point): 18 s on 4 vCPUs (Intel Xeon).", "HSE06 single point with band energies (40 atoms, 12 k-points, bands at 2 k-points): 43 s on 16 vCPUs (AMD EPYC).", "HSE06 single point, 4 runs (cell with vacuum): from 2.0 min (80 atoms, 3 k-points) to 14 min (120 atoms, 4 k-points) on 16 vCPUs, summing to 23 min.", "Together these used 30 vCPU-hours.", "These runs were for 5 cuts of its faces together."]}}